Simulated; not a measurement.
{"formula": "Eu3Ta2N6", "space_group": "I4/mmm", "property": "relaxed structure and formation energy", "method": {"name": "r²SCAN", "program": "dft", "known_error": "On compounds other than oxides and halides in our tests, it missed measured formation enthalpies by 0.06 eV per atom and volumes by 1.6% on average. Its competing phases and elements may have used any of our builds. Put on one zero, their energies agreed within 0.13 meV per atom in nine of ten, but about one magnetic run in fifty ended in another state."}, "notes": ["A learned potential took the relaxation's first steps, and DFT finished it. No distortion of lower symmetry was looked for, except any that an order of spins or orbitals brings, so the crystal may be unstable against one.", "The values with spin–orbit coupling rest on a further run, with no atom moved and the spins started along c. All the others leave it out.", "The hull is built from a list of measured and predicted phases of these elements, in the same method. Most of those were relaxed by a learned potential and then loosely by DFT, which in a few left the potential's cell as it was.", "In our tests the cohesive energies of 22 transition metals missed by 0.4 eV per atom on average, and a compound carries its elements' errors in proportion.", "The states at the Fermi level are averaged over about 0.1 eV.", "A label such as Eu1 counts that element's sites, in the structure's order.", "The formation energy is relative to distorted bcc Eu (antiferromagnetic in r²SCAN), bcc Ta and N₂ molecules.", "Our list of phases has no other structure of this formula, so none was compared.", "r²SCAN can make the volume of a compound of divalent Eu 5% too small.", "r²SCAN can choose the wrong magnetic order in a metal."], "caution": "Some of these results are doubtful; see the notes after them.", "values": {"formation_energy_eV_per_atom": -1.42, "energy_above_hull_meV_per_atom": 0, "cohesive_energy_eV_per_atom": 6.07, "band_gap_eV": 0.0, "states_at_fermi_level_per_eV_per_atom": 0.71, "unenhanced_sommerfeld_coefficient_mJ_per_K2_per_mol_of_atoms": 1.67, "density_g_per_cm3": 9.39, "volume_Å3_per_atom": 14.51, "magnetic_order": "ferromagnetic", "kind_of_order_is_decided_in_this_method": true, "net_moment_μB_per_formula_unit": 19.0, "formation_energy_with_spin_orbit_eV_per_atom": -1.43, "band_gap_with_spin_orbit_eV": 0.0, "states_at_fermi_level_with_spin_orbit_per_eV_per_atom": 0.87, "dimensions_of_bonding": 3, "is_polar": false, "nearest_neighbours_Å": {"Ta–N": 1.9, "Eu–N": 2.41}, "neighbours": {"Eu1": "8 N at 2.56 Å, 8 Ta at 3.48 Å and 2 Eu at 3.68 Å [EuN₈ cube]", "Eu2": "9 N (1 at 2.41, 4 at 2.83 and 4 at 2.88 Å), 4 Ta at 3.27 Å and 1 Eu at 3.68 Å", "Ta": "5 N (1 at 1.90 and 4 at 2.04 Å) and 8 Eu (4 at 3.27 and 4 at 3.48 Å)", "N1": "1 Ta at 1.90 Å and 5 Eu (1 at 2.41 and 4 at 2.83 Å)", "N2": "2 Ta at 2.04 Å (156° apart) and 4 Eu (2 at 2.56 and 2 at 2.88 Å)"}, "shortest_distances_of_other_pairs_Å": {"Ta–Ta": 3.99}, "lowest_mixture_of_other_formulas": [{"formula": "Eu2TaN3", "space_group": "Cmc2_1", "share_of_atoms": 0.727, "formation_energy_eV_per_atom": -1.43, "structure_is_by_analogy": true}, {"formula": "EuTa2N4", "space_group": "Cmcm", "share_of_atoms": 0.212, "formation_energy_eV_per_atom": -1.406, "structure_is_by_analogy": true}, {"formula": "N2", "space_group": "Pa-3", "share_of_atoms": 0.061, "formation_energy_eV_per_atom": -0.016, "structure_is_from": "the Materials Project"}], "energy_above_that_mixture_meV_per_atom": -81}, "structure": {"cell": {"a": 3.99, "c": 20.049}, "sites": [["Eu", "2a", 0, 0, 0], ["Eu", "4e", 0, 0, 0.1835], ["Ta", "4e", 0, 0, 0.3986], ["N", "4e", 0, 0, 0.3038], ["N", "8g", 0, 0.5, 0.0799]], "relaxed_in": "r²SCAN", "before_relaxation": {"source": "a guess, made by putting other elements into another crystal's structure, and relaxing or resizing it with learned potentials", "space_group": "I4/mmm", "cell": {"a": 3.998, "c": 19.882}, "sites": [["Eu", "2a", 0, 0, 0], ["Eu", "4e", 0, 0, 0.1835], ["Ta", "4e", 0, 0, 0.3994], ["N", "4e", 0, 0, 0.3037], ["N", "8g", 0, 0.5, 0.0788]]}}, "notes_on_the_results": {"notes": ["Through its 8 N, Eu1 shares faces with 2 Eu, edges with 4 Eu and 8 Ta, and corners with 8 Eu. Through its 9 N, Eu2 shares faces with 5 Eu and 4 Ta, edges with 4 Eu, and corners with 8 Eu and 1 Ta. Through its 5 N, Ta shares faces with 4 Eu, edges with 4 Eu, and corners with 1 Eu and 4 Ta (Ta–N–Ta 156°).", "The relaxed crystal is itself among the listed phases, one built by analogy with a form of Ce₃Ta₂N₆.", "Its Eu has a moment of about 6 μB, which marks it as trivalent, or nearly so. The real trivalent ion has no moment in its ground state, since its orbital moment, which is left out here, cancels its spin. r²SCAN also puts its one empty majority-spin 4f level at or just above the Fermi level, which closes any real gap or makes it far too narrow.", "It has no gap, as the valence and conduction bands overlap, by at least 0.33 eV. r²SCAN puts europium's filled 4f states too high, which often closes a gap, and then makes its magnetic order unreliable. In that functional the crystal's electrons nearly fill whole bands, so the real one may well be a semiconductor.", "Spin–orbit coupling's change in the states at the Fermi level is so large that it may come from a sharp peak in the density of states, and is then unreliable."]}, "run_times": {"relaxation_and_ground_state": ["The learned potential PET-OMat, first guess at the structure, which DFT may not use (11 atoms): 10 s on 4 vCPUs (AMD EPYC).", "r²SCAN single point, 6 runs (11 atoms, spin-polarised): from 48 s (64 k-points) to 2.5 min (288 k-points, light settings) on 4 vCPUs (Intel Xeon), summing to 7.2 min.", "r²SCAN single point, 5 runs (spin-polarised): from 21 s (22 atoms, 144 k-points, light settings) to 19 min (44 atoms, 288 k-points) on 16 vCPUs (Intel Xeon), summing to 27 min.", "r²SCAN relaxation, 4 runs (spin-polarised): from 17 s (11 atoms, 256 k-points, 7 steps) to 50 s (22 atoms, 128 k-points, 7 steps) on 16 vCPUs (Intel Xeon), summing to 2.1 min.", "r²SCAN single point, 4 runs (11 atoms, spin-polarised, light settings): from 10 s to 28 s (both of those: 100 k-points) on 4 vCPUs (Intel Xeon), summing to 80 s.", "r²SCAN single point, 8 runs (spin-polarised): from 13 s (11 atoms, 512 k-points, light settings) to 56 s (22 atoms, 196 k-points, light settings) on 16 vCPUs (Intel Xeon), summing to 3.9 min.", "r²SCAN relaxation (44 atoms, 80 k-points, spin-polarised, 7 steps): 8.8 min on 16 vCPUs (Intel Xeon).", "r²SCAN single point with band energies, 2 runs (11 atoms, 1,152 k-points, spin-polarised): 17 s (bands at 4 k-points) and 41 s (bands at 157 k-points) on 16 vCPUs (Intel Xeon).", "r²SCAN single point with density of states (11 atoms, 144 k-points, 1,152-point k-mesh for the density of states, spin-polarised): 17 s on 16 vCPUs (Intel Xeon).", "r²SCAN+SOC single point with density of states (11 atoms, 144 k-points, 1,152-point k-mesh for the density of states): 32 s on 16 vCPUs (Intel Xeon).", "Together these used 12 vCPU-hours."]}}